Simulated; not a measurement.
{"formula": "Ca2GaAl", "space_group": "P4/mmm", "property": "optical response and colour of a metal", "method": {"name": "r²SCAN", "program": "dft", "known_error": "In our tests on 21 metals, its reflectance near 633 nm missed the measured one by 4 percentage points in the median, but by 19 to 28 in copper, TiN and AuAl₂, and in an earlier test by 38 in VN."}, "notes": ["The spectrum is that of independent particles, without local fields or spin–orbit coupling. The free electrons' damping isn't calculated, but taken as 0.1 eV. The transitions between bands are smeared by 0.1 eV, and their lifetimes, which would smooth peaks and dips, are left out.", "A reflectance is a flat surface's at normal incidence, and the colour is that of its mirror reflection in daylight. They and ε are means over polarisations. The film is free-standing and has that mean ε, and the sunlight is AM1.5G. The sphere is far smaller than the wavelength, and a value for a range is a mean over photon energy. The dip is the lowest clear local minimum from 390 to 750 nm, and its place is only rough.", "The lowest plasmon is taken as the first energy at which ε₁ rises through zero with an ε₂ under 2, or under 5 if that zero is sharp. The strongest peak of energy loss can lie far higher. Over 8 eV ε₁ often grazes zero, so the plasmon can be many eV wide, and another zero could have counted. Its energy hasn't been tested against measurement."], "structure": {"cell": {"a": 3.677, "c": 7.373}, "sites": [["Ca", "2g", 0, 0, 0.2426], ["Ga", "1c", 0.5, 0.5, 0], ["Al", "1d", 0.5, 0.5, 0.5]], "relaxed_in": "r²SCAN", "starting_structure": "a calculated one from the Alexandria database"}, "values": {"unscreened_plasma_energy_of_free_electrons_eV": 6.2, "least_unscreened_plasma_energy_over_polarisations_eV": 6.12, "polarisation_of_plasmon_and_onset": "none, as they are those of the mean ε", "lowest_plasmon_eV": 12.11, "interband_onset_eV": null, "reflectance_percent": {"450 nm": 60, "550 nm": 53, "633 nm": 65, "650 nm": 64}, "permittivity_at_633_nm": {"ε1": -9.6, "ε2": 15}, "dip_in_reflectance": {"wavelength_nm": 520, "reflectance_percent": 49}, "interband_ε2": {"0.5 eV": 6.5, "0.75 eV": 8.3, "1 eV": 7.2, "1.25 eV": 12, "1.5 eV": 19, "2 eV": 13, "3 eV": 9.3, "5 eV": 4.0}, "plasmonic_quality_−ε1/ε2_at_633_nm": 0.66, "colour_CIELAB": {"L*": 80, "a*": 10, "b*": -2, "C*": 11}, "sunlight_absorbed_by_an_opaque_piece_percent": 34, "daylight_through_a_10_nm_film_percent": 35, "width_of_hyperbolic_range_eV": 0.0, "absorption_of_a_small_sphere_in_water_um2_per_um3": {"400 to 700 nm": 21, "700 to 1350 nm": 6.9}, "mean_interband_ε2_from_800_to_2500_nm": 11}, "ground_state": {"method": "r²SCAN", "program": "dft", "energy_above_hull_meV_per_atom": 85, "magnetic_order": "none"}, "notes_on_the_results": {"notes": ["The free electrons' plasma energy is 6.20 eV (6.2 across c and 6.1 along c). With the transitions between bands, the lowest plasmon lies at 12.11 eV, where the mean ε₁ rises through zero and ε₂, with the free electrons' part, is 0.19.", "Up to 8 eV, the mean ε₂ of the transitions between bands has local peaks of 20 at 1.6 eV and 14 at 2.6 eV. It is already over 1 at 0.3 eV, the lowest energy that is looked at, so no onset is given. A clear window, in which it stays under 1 just above the plasmon, is looked for only where the plasmon lies under 5 eV.", "Between 0.5 and 5 eV, a small sphere of it in water absorbs with its most prominent peak at 2.28 eV, where its cross-section for each volume is 24 μm² per μm³ and ε is −3.4 + 9.7i for the polarisation that absorbs most. By 5 eV that cross-section has risen further, to 124. The sphere's plasmon needs ε₁ near −3.5 and a small ε₂.", "The remaining notes are on the crystal's structure and ground state.", "Another structure of this formula, one from Alexandria in space group Cmcm, lies 65 meV per atom below the crystal."]}, "run_times": {"this_property": ["r²SCAN single point with independent-particle optics (4 atoms, 576 k-points, 59 bands, k·p interpolation between the k-points): 45 s on 4 vCPUs (Intel Xeon)."]}}